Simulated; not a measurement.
{"formula": "SrMoO3(HAsO4)·H2O", "space_group": "C2/c", "property": "electric field gradients and quadrupole couplings", "method": {"name": "r²SCAN", "program": "dft", "known_error": "In our tests on 74 crystals, 83 quadrupole couplings of various elements lay typically 10% from the measured ones, and within 25% four times in five, though small ones can be far off."}, "notes": ["The gradients are for atoms at rest. Vzz is the tensor's principal value of largest size. A coupling is the size of eQVzz/h, for the isotope's tabulated quadrupole moment Q (Stone, IAEA, INDC(NDS)-0833, 2021). A site's number counts its element's sites in the structure's order.", "Our tests had no ²H. Where water or a CH₃, NH₃ or NH₄ group turns, a measured coupling is an average, and can be far smaller.", "The remaining notes are on the crystal's structure and ground state.", "In a wide-gap oxide of Ti, V, Nb, Ta, Mo or W, the gap in r²SCAN is typically 0 to 15% below the measured edge of absorption, by our tests."], "caution": "Some of these results are doubtful; see the notes after them.", "values": {"sites": {"Sr": {"Vzz_1e21_V_per_m2": 3.41, "asymmetry": 0.74, "isotope": "87Sr", "quadrupole_coupling_size_MHz": 25.1, "highest_NQR_line_MHz": 4.0}, "Mo": {"Vzz_1e21_V_per_m2": 10.3, "asymmetry": 0.71, "isotope": "95Mo", "quadrupole_coupling_size_MHz": 5.48, "highest_NQR_line_MHz": 1.52}, "H1": {"Vzz_1e21_V_per_m2": 3.16, "asymmetry": 0.18, "isotope": "2H", "quadrupole_coupling_size_MHz": 0.219, "highest_NQR_line_MHz": 0.174}, "H2": {"Vzz_1e21_V_per_m2": 4.08, "asymmetry": 0.11, "isotope": "2H", "quadrupole_coupling_size_MHz": 0.282, "highest_NQR_line_MHz": 0.219}, "H3": {"Vzz_1e21_V_per_m2": 3.62, "asymmetry": 0.11, "isotope": "2H", "quadrupole_coupling_size_MHz": 0.25, "highest_NQR_line_MHz": 0.195}, "As": {"Vzz_1e21_V_per_m2": 11.6, "asymmetry": 0.37, "Vzz_axis": "towards a neighbouring O", "isotope": "75As", "quadrupole_coupling_size_MHz": 87.5, "highest_NQR_line_MHz": 44.8}, "O1": {"Vzz_1e21_V_per_m2": -1.37, "asymmetry": 0.97, "isotope": "17O", "quadrupole_coupling_size_MHz": 0.848, "highest_NQR_line_MHz": 0.225}, "O2": {"Vzz_1e21_V_per_m2": -13.3, "asymmetry": 0.76, "isotope": "17O", "quadrupole_coupling_size_MHz": 8.23, "highest_NQR_line_MHz": 2.26}, "O3": {"Vzz_1e21_V_per_m2": -14.1, "asymmetry": 0.8, "isotope": "17O", "quadrupole_coupling_size_MHz": 8.73, "highest_NQR_line_MHz": 2.39}, "O4": {"Vzz_1e21_V_per_m2": 2.29, "asymmetry": 0.27, "isotope": "17O", "quadrupole_coupling_size_MHz": 1.42, "highest_NQR_line_MHz": 0.419}, "O5": {"Vzz_1e21_V_per_m2": 2.2, "asymmetry": 0.33, "isotope": "17O", "quadrupole_coupling_size_MHz": 1.36, "highest_NQR_line_MHz": 0.401}, "O6": {"Vzz_1e21_V_per_m2": 13.4, "asymmetry": 0.32, "isotope": "17O", "quadrupole_coupling_size_MHz": 8.27, "highest_NQR_line_MHz": 2.43}, "O7": {"Vzz_1e21_V_per_m2": 14.1, "asymmetry": 0.4, "isotope": "17O", "quadrupole_coupling_size_MHz": 8.71, "highest_NQR_line_MHz": 2.54}, "O8": {"Vzz_1e21_V_per_m2": 13.2, "asymmetry": 0.21, "isotope": "17O", "quadrupole_coupling_size_MHz": 8.2, "highest_NQR_line_MHz": 2.44}}}, "structure": {"cell": {"a": 15.667, "b": 9.981, "c": 9.781, "beta": 116.8}, "sites": [["Sr", "8f", 0.0947, 0.2163, 0.1214], ["Mo", "8f", 0.1473, 0.3956, 0.7683], ["H", "8f", 0.0672, 0.1386, 0.6683], ["H", "8f", 0.1187, 0.2668, 0.4558], ["H", "8f", 0.1306, 0.1139, 0.4606], ["As", "8f", 0.2049, 0.0671, 0.8529], ["O", "8f", 0.0594, 0.3093, 0.6111], ["O", "8f", 0.0859, 0.0468, 0.7088], ["O", "8f", 0.0936, 0.1871, 0.3939], ["O", "8f", 0.124, 0.3435, 0.9175], ["O", "8f", 0.113, 0.4376, 0.2421], ["O", "8f", 0.2006, 0.0551, 1.0213], ["O", "8f", 0.2357, 0.2113, 0.8006], ["O", "8f", 0.2562, 0.0721, 0.3267]], "relaxed_in": "r²SCAN", "starting_structure": "a calculated one from the Materials Project"}, "ground_state": {"method": "r²SCAN", "program": "dft", "energy_above_hull_meV_per_atom": 44, "magnetic_order": "none"}, "notes_on_the_results": {"notes": ["By Löwdin's projections, As's p orbital along the axis of Vzz holds 0.65 electrons, and the two across it 0.66 each on average. These counts move charge from anions to cations, so they compare only between sites with like neighbours, and to about 0.03 electron. In our tests an imbalance of under 0.2 electron followed the gradient poorly.", "Where the asymmetry is near 1, Vzz's sign and axis say little.", "The remaining notes are on the crystal's structure and ground state.", "The crystal's relaxation moved far from the starting structure."]}, "run_times": {"this_property": ["r²SCAN single point with electric field gradients (56 atoms, 60 k-points): 24 s on 16 vCPUs (AMD EPYC).", "r²SCAN single point (56 atoms, 60 k-points): 35 s on 16 vCPUs (AMD EPYC).", "Together these used 16 vCPU-minutes."]}}